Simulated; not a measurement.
{"formula": "Tl2B2Se7", "space_group": "C2/c", "property": "lattice thermal conductivity", "of": {"temperature_K": 300}, "method": {"name": "the phonons' Boltzmann equation with three-phonon, four-phonon and isotope scattering, and wave-like tunnelling between branches, on forces from r²SCAN+rVV10", "program": "The DFT code, phono3py 4.13 and FourPhonon 1.3, with our own scripts for the force constants", "known_error": "In our test of r²SCAN near 300 K on 44 crystals that are bonded in three dimensions, it lay typically 13% above single crystals' measured values and 50% above polycrystals', and one in ten was off by a factor of 2."}, "notes": ["The conductivity is a mean over directions, for the perfect lattice as it is at 0 K, whether or not that survives to this temperature.", "The force constants were fitted to the forces in 70 randomly displaced supercells, with Born charges found by perturbation theory with r²SCAN.", "The strongest bonds set the cubic forces' share, which says little of a loosely held atom.", "The carriers' medians are weighted by the heat that each mode carries, and that of the free path needn't be the product of the other two. These medians follow whichever modes still carry the heat, so more scattering can raise them.", "The carriers' speed along a direction is only its part that way, and the figures that name no direction are of the mean.", "Branches are counted from the lowest at each wavevector.", "The phonons' mesh has 270 wavevectors, and a listed mode's share of the heat is that of all its equivalent wavevectors together. The modes nearest Γ also stand for the longer waves that the mesh misses, so their shares, and those of the lowest frequencies, depend on the mesh.", "Tunnelling between branches is in the conductivity, and is left out of the shares of the heat and of the medians.", "An element's sites are numbered in the order in which the structure lists them.", "Wavevectors q are in the reciprocal axes of the conventional cell.", "The vibrations are calculated without spin–orbit coupling, which can shift them with such heavy atoms.", "The remaining notes are on the crystal's structure and ground state.", "The gap in r²SCAN+rVV10 is typically 20 to 30% too narrow, by our tests."], "values": {"conductivity_W_per_m_K": 0.59, "conductivity_by_axis_W_per_m_K": {"a": 0.62, "b": 0.3, "c": 0.51}, "principal_conductivities_W_per_m_K": [0.3, 0.39, 1.1], "isotopically_pure_conductivity_W_per_m_K": 0.6, "conductivity_in_100_nm_grains_W_per_m_K": 0.49, "conductivity_by_axis_within_one_100_nm_grain_W_per_m_K": {"a": 0.54, "b": 0.24, "c": 0.41}, "frequency_below_which_heat_is_carried_in_100_nm_grains_cm-1": {"50%": 22, "90%": 115}, "percent_of_heat_by_the_lowest_three_branches_in_100_nm_grains": 58, "lattice_thermal_diffusivity_mm2_per_s": 0.41, "isochoric_heat_capacity_MJ_per_m3_K": 1.43, "heat_carriers": {"median_free_path_nm": 15, "median_speed_km_per_s": 1.3, "median_lifetime_ps": 12, "percent_of_heat_capacity_that_carries_half_the_heat": 0.65}, "heat_carriers_along_the_best_direction": {"median_speed_km_per_s": 1.2, "median_lifetime_ps": 9.7, "percent_of_heat_capacity_that_carries_half_the_heat": 0.84}, "heat_carriers_along_the_worst_direction": {"median_speed_km_per_s": 0.92, "median_lifetime_ps": 16, "percent_of_heat_capacity_that_carries_half_the_heat": 0.13}, "frequency_below_which_heat_is_carried_cm-1": {"50%": 19, "90%": 102}, "percent_of_heat_by_frequency_cm-1": {"0 to 20": 54, "20 to 40": 19, "40 to 60": 6, "60 to 80": 4, "80 to 100": 6, "100 to 120": 3, "120 to 140": 2, "140 to 160": 1, "160 to 180": 3, "over 180": 3}, "percent_of_heat_by_branch": {"1": 21, "2": 24, "3": 21, "4": 2, "5": 1, "6": 1, "7 to 66": 30}, "modes_that_carry_the_most_heat": [{"branch": 3, "at": "q = (1/3, 0, −1/5)", "equivalent_wavevectors": 2, "frequency_cm-1": 18, "speed_km_per_s": 2.7, "lifetime_ps": 22, "percent_of_heat": 4.2}, {"branch": 3, "at": "q = (0, 0, 1/5)", "equivalent_wavevectors": 2, "frequency_cm-1": 18, "speed_km_per_s": 2.6, "lifetime_ps": 28, "percent_of_heat": 4.1}, {"branch": 3, "at": "q = (0, 1/9, 0)", "equivalent_wavevectors": 2, "frequency_cm-1": 11, "speed_km_per_s": 2.1, "lifetime_ps": 52, "percent_of_heat": 3.7}, {"branch": 2, "at": "q = (0, 1/9, 1/5)", "equivalent_wavevectors": 4, "frequency_cm-1": 12, "speed_km_per_s": 1.6, "lifetime_ps": 30, "percent_of_heat": 2.8}, {"branch": 3, "at": "q = (0, 1/9, 1/5)", "equivalent_wavevectors": 4, "frequency_cm-1": 22, "speed_km_per_s": 2.3, "lifetime_ps": 15, "percent_of_heat": 2.7}, {"branch": 3, "at": "q = (1/3, 1/9, −1/5)", "equivalent_wavevectors": 4, "frequency_cm-1": 20, "speed_km_per_s": 2.1, "lifetime_ps": 14, "percent_of_heat": 2.6}, {"branch": 2, "at": "q = (1/3, 1/9, −1/5)", "equivalent_wavevectors": 4, "frequency_cm-1": 16, "speed_km_per_s": 1.7, "lifetime_ps": 20, "percent_of_heat": 2.4}, {"branch": 2, "at": "q = (0, 0, 1/5)", "equivalent_wavevectors": 2, "frequency_cm-1": 10, "speed_km_per_s": 1.7, "lifetime_ps": 36, "percent_of_heat": 2.3}], "heat_capacity_weighted_anharmonic_linewidth_percent_of_frequency": 3.2, "cubic_forces_at_classical_thermal_displacements_percent_of_harmonic": 18, "four_phonon_percent_of_heat_carrying_phonons_scattering": 12, "tunnelling_percent_of_conductivity": 21}, "structure": {"cell": {"a": 15.244, "b": 7.081, "c": 11.913, "beta": 119.24}, "sites": [["Tl", "8f", 0.1064, 0.2257, 0.0276], ["B", "8f", 0.1163, 0.2778, 0.3497], ["Se", "4e", 0, 0.4657, 0.25], ["Se", "8f", 0.0839, 0.0143, 0.2685], ["Se", "8f", 0.1283, 0.301, 0.5275], ["Se", "8f", 0.2316, 0.3891, 0.3301]], "relaxed_in": "r²SCAN+rVV10", "starting_structure": "a measured one from the Crystallography Open Database"}, "ground_state": {"method": "r²SCAN+rVV10", "program": "dft", "energy_above_hull_meV_per_atom": 0, "magnetic_order": "none"}, "notes_on_the_results": {"notes": ["The direction of the lowest principal value lies along b.", "The conductivity would be 12% higher without four-phonon scattering, and unchanged in the relaxation-time approximation.", "Our own correction for the longest sound waves, which phono3py's mesh samples poorly, gives 13% of the conductivity.", "The grains' walls are taken to scatter every phonon. The conductivity in grains includes 0.12 W/(m K) of tunnelling, which was calculated again with the walls' scattering added to the modes' widths. The values by axis within one grain include tunnelling.", "Tunnelling isn't calculated again for the mean values without four-phonon scattering and with one isotope of each element, but is held at 0.12 W/(m K).", "By the fitted force constants, the lowest optical mode at Γ is 31 cm⁻¹, with 59% of its kinetic energy on Tl and 40% on Se (13% on Se1 and 12% on Se3); and the lowest mode of the waves that double the cell, at q = (1/2, 1/2, 1/2), is 15 cm⁻¹, moving the atoms mostly along a, with 53% of its kinetic energy on Se (17% on Se3 and 16% on Se4) and 45% on Tl. Under 40 cm⁻¹ the fit can be off by tens of cm⁻¹, and can hide a weak instability. A mode can be low because its atoms are heavy, so these shares needn't show which atom is held most loosely.", "A separate calculation of its harmonic spectrum, by frozen waves, found no imaginary mode at its own wavevectors."]}, "run_times": {"this_property": ["Drawing of randomly displaced supercells: 2 s on 4 vCPUs (AMD EPYC).", "r²SCAN+rVV10 single point, 74 runs: from 16 s (66 atoms, 4 k-points) to 90 s (110 atoms, 6 k-points) on 16 vCPUs, summing to 51 min.", "r²SCAN DFPT permittivity and Born charges with their ground state (22 atoms, 30 k-points, further k-points of its own for the field's response): 3.7 min on 16 vCPUs (Intel Xeon).", "phono3py and FourPhonon, phonon Boltzmann transport with three-phonon scattering and randomly sampled four-phonon processes, after a fit of force constants to given forces (22 atoms, 270 three-phonon q-points): 7.0 min on 16 vCPUs (AMD EPYC).", "Together these used 16 vCPU-hours."]}}